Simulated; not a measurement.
{"material": "amorphous SiO₂/largely crystalline HfO₂ with an oxide layer of 50% Ag and 50% Sn", "family": "dipole layers between amorphous silica and largely crystalline hafnia", "design": {"dopant": "Ag", "codopant": "Sn", "share": 50}, "added_cations_1e14_per_cm2": {"Ag": 3.63, "Sn": 3.63}, "method": "Learned potentials made this structure. NEP89 quenched the two films, and PET-MAD relaxed them, and then, with every mass set to 25 u, melted the middle of the stack at 5000 K, held it at 3200 K for 4.5 ps, cooled it to 1400 K in 9 ps and then to 100 K, and relaxed it. r²SCAN at 500 eV (PAW, Γ point, dipole correction) then relaxed it for up to 12 steps, towards 0.12 eV/Å. Atoms tagged 0 stayed where the potentials put them, and those tagged 2 moved as one body. The undoped stacks' and crystalline oxides' values were calculated beforehand in the DFT code, with the same PAW files. A threshold shift is the vacuum step of a blank, which is the same stack with a layer of HfO₂, less this stack's.", "check_against_measurements": "This method missed its check: for six elements, differences between mean shifts were 0.32 V off, where 0.25 was allowed and predicting no change gives 0.44. That supports a large change's direction, and not its size. The other quantities are unchecked. No measured shift was compared for Ag. No measured shift was compared for Sn.", "limits": "There is no silicon channel, gate metal or fixed charge, and the layer was put at the interface by hand. The potentials have no explicit long-range electrostatics. PET-MAD's energies favour large dipoles more than r²SCAN's do, so it probably exaggerates differences between layers. The slab's free faces can set its gap. The melt's height is fixed by an assumed volume for each oxide, which the added thickness mostly repeats.", "note": "This is one small glass. Its step scatters from glass to glass by 0.6 to 1.2 V, depending on the layer, so only the mean of many is a prediction. A state's shares are as the DFT code divides it among the atoms, and another division would give other shares.", "zero_of_the_shifts": "The blank only adds HfO₂ to HfO₂, which should shift nothing, yet its vacuum step lies 0.26 ± 0.05 V from that of the stack with no layer, for an unknown cause. So the zero of these shifts is unsure by about that much, and those from the blank were mostly more negative than the measured ones.", "threshold_shift_of_all_cells_V": {"mean": -0.548, "standard_error": 0.089, "cells": 108, "mean_from_the_stack_with_no_layer": -0.274}, "r2SCAN": {"vacuum_step_hafnia_less_silica_eV": 0.537, "slab_gap_eV": 2.062, "highest_filled_state_shares": {"O": 0.35, "Si": 0.03, "Hf": 0.0, "Sn": 0.0, "Ag": 0.62}, "lowest_empty_state_shares": {"O": 0.47, "Si": 0.06, "Hf": 0.05, "Sn": 0.1, "Ag": 0.32}, "threshold_shift_V": -2.057, "largest_force_left_eV_per_angstrom": 0.102, "dopants": {"Ag": {"effective_coordination_number": 2.82, "oxygen_bond_angstrom": 2.216, "share_of_its_oxygens_on_Si": 1.0, "share_of_its_oxygens_on_Hf": 0.38}, "Sn": {"effective_coordination_number": 5.02, "oxygen_bond_angstrom": 2.048, "share_of_its_oxygens_on_Si": 0.05, "share_of_its_oxygens_on_Hf": 0.9}}, "Si_O_Si_bridges": 40, "oxygens_on_one_Si": 15, "O_O_bonds": 0}, "structure_from_the_learned_potentials": {"cell_angstrom": [10.5, 10.5, 29.0], "elements": "O Si O Si O O O Si O O Si Si O O Si Si O Si O Si O O O O O O Si O O Si Si O Si O O O O O O O O O Si O Si Si Si Si O O O O O O O O Si Si O O O O Si Si O O Si O O O O Si O O Hf O Hf O O O O O O O Hf Hf O Hf O O O O O O O O O O O Hf O Hf O O O Hf Hf O Hf O Hf O O O O Hf O O O O O Hf Hf Hf O Hf O Hf O O O O O Hf Hf O Hf Hf Hf O Hf O Hf O O O Sn Ag Ag Sn O Sn Ag O Sn O O Ag O O O O", "tags": "100110101110011100010110001110011100100000011001011110001000101100111110121121111111111222122111222222212111222122212121222111112221211222211122111111111111111111", "positions_angstrom": [[3.96, 0.145, 13.978], [8.084, 5.656, 6.639], [2.458, 1.23, 7.835], [0.594, 2.912, 13.419], [4.323, 6.277, 9.947], [4.621, 7.228, 5.544], [9.722, 2.888, 12.498], [8.967, 0.831, 7.223], [3.95, 7.722, 12.123], [5.877, 8.21, 10.572], [2.218, 1.803, 11.007], [7.81, 8.662, 6.84], [7.625, 8.585, 8.473], [8.157, 6.868, 10.495], [2.337, 7.66, 12.357], [6.191, 8.798, 9.162], [8.011, 5.58, 8.267], [2.859, 3.557, 5.806], [8.404, 7.239, 6.312], [6.123, 4.332, 12.481], [5.014, 1.647, 7.281], [5.847, 5.9, 12.122], [2.315, 3.019, 9.922], [6.356, 9.006, 6.208], [0.539, 3.223, 8.003], [4.599, 8.04, 8.007], [5.108, 2.01, 11.255], [9.472, 4.581, 10.435], [6.54, 4.176, 14.055], [5.016, 5.669, 5.958], [3.93, 6.607, 8.433], [5.886, 1.201, 12.458], [1.208, 7.391, 9.332], [2.067, 6.547, 13.463], [9.648, 1.973, 6.274], [4.716, 5.544, 7.536], [9.568, 9.863, 10.894], [10.43, 6.488, 8.991], [6.643, 5.344, 5.874], [5.637, 10.237, 8.797], [2.336, 6.854, 8.191], [2.965, 3.714, 7.417], [6.07, 1.26, 8.428], [4.863, 3.501, 11.848], [5.027, 6.956, 11.246], [10.417, 3.417, 6.484], [4.815, 8.59, 6.478], [9.984, 8.114, 15.435], [9.85, 0.458, 8.517], [0.816, 4.385, 13.924], [1.736, 0.1, 16.421], [1.77, 2.339, 12.442], [1.68, 7.289, 10.895], [3.967, 4.629, 5.211], [7.546, 1.38, 7.781], [0.984, 8.976, 9.083], [5.178, 1.158, 14.024], [3.644, 0.997, 6.693], [3.87, 9.921, 6.263], [9.304, 4.615, 6.254], [3.722, 1.215, 11.059], [1.226, 3.705, 5.502], [8.991, 5.916, 9.578], [8.894, 4.178, 11.89], [8.76, 9.914, 6.435], [3.258, 1.998, 5.446], [0.113, 10.214, 9.739], [6.482, 0.973, 14.996], [5.929, 2.032, 9.84], [7.359, 3.683, 11.642], [10.344, 7.564, 18.075], [2.073, 2.758, 8.369], [1.76, 0.174, 19.256], [3.21, 9.093, 21.967], [6.207, 2.949, 15.914], [8.445, 7.417, 19.988], [1.458, 7.979, 22.253], [8.065, 4.037, 16.235], [1.438, 2.517, 20.204], [2.826, 2.475, 17.819], [2.96, 8.309, 18.071], [6.984, 2.174, 17.744], [4.924, 2.637, 20.174], [6.722, 7.617, 17.866], [3.278, 1.505, 19.593], [3.21, 4.534, 17.597], [1.117, 8.143, 15.717], [10.209, 0.066, 23.356], [8.457, 4.164, 23.782], [4.956, 4.163, 23.789], [4.621, 6.075, 18.381], [8.46, 1.358, 23.731], [1.46, 9.418, 23.78], [7.139, 4.776, 19.077], [7.41, 10.081, 19.279], [3.233, 5.999, 16.126], [10.208, 9.094, 21.966], [8.457, 9.416, 23.782], [4.958, 6.606, 23.732], [3.21, 5.313, 23.358], [10.205, 1.316, 21.771], [3.21, 0.063, 23.358], [1.455, 6.608, 23.725], [9.98, 9.998, 18.897], [1.454, 1.359, 23.728], [8.012, 5.494, 14.877], [10.421, 1.299, 19.67], [9.814, 6.461, 15.421], [6.708, 0.064, 23.358], [3.211, 3.844, 21.967], [8.456, 2.728, 22.256], [4.995, 4.021, 16.895], [6.704, 3.845, 21.968], [3.21, 1.317, 21.776], [4.959, 9.414, 23.785], [2.74, 9.468, 14.953], [6.703, 6.567, 21.776], [10.13, 2.147, 17.78], [6.706, 9.095, 21.966], [1.362, 7.858, 20.154], [10.208, 6.566, 21.772], [8.457, 7.979, 22.256], [6.707, 5.313, 23.36], [1.417, 5.816, 15.16], [2.111, 5.51, 19.091], [6.568, 6.515, 19.587], [8.536, 2.302, 19.996], [3.245, 7.127, 19.6], [1.461, 4.166, 23.782], [3.209, 6.567, 21.774], [4.962, 1.357, 23.734], [4.752, 0.341, 19.037], [8.46, 6.605, 23.726], [1.211, 9.176, 18.007], [6.436, 1.248, 19.508], [10.209, 3.842, 21.966], [4.958, 7.977, 22.257], [1.46, 2.728, 22.254], [10.209, 5.314, 23.355], [1.955, 9.062, 13.074], [8.456, 8.741, 18.367], [4.262, 8.546, 15.637], [4.957, 2.726, 22.258], [6.707, 1.319, 21.774], [4.634, 2.527, 14.647], [9.539, 8.684, 13.984], [8.47, 3.539, 18.277], [7.989, 10.111, 14.539], [8.857, 7.791, 12.199], [1.226, 2.119, 16.562], [1.219, 0.711, 10.408], [5.071, 7.068, 16.612], [8.039, 0.583, 11.86], [5.032, 7.761, 20.235], [0.061, 6.315, 19.615], [9.083, 9.005, 16.427], [6.534, 6.626, 15.338], [0.113, 0.017, 12.998], [8.792, 5.327, 13.021], [0.511, 1.863, 14.667], [1.529, 4.143, 16.41], [9.973, 4.641, 18.901]]}, "structure_after_r2SCAN": {"cell_angstrom": [10.5, 10.5, 29.0], "elements": "O Si O Si O O O Si O O Si Si O O Si Si O Si O Si O O O O O O Si O O Si Si O Si O O O O O O O O O Si O Si Si Si Si O O O O O O O O Si Si O O O O Si Si O O Si O O O O Si O O Hf O Hf O O O O O O O Hf Hf O Hf O O O O O O O O O O O Hf O Hf O O O Hf Hf O Hf O Hf O O O O Hf O O O O O Hf Hf Hf O Hf O Hf O O O O O Hf Hf O Hf Hf Hf O Hf O Hf O O O Sn Ag Ag Sn O Sn Ag O Sn O O Ag O O O O", "tags": "100110101110011100010110001110011100100000011001011110001000101100111110121121111111111222122111222222212111222122212121222111112221211222211122111111111111111111", "positions_angstrom": [[3.972, -0.023, 13.86], [8.084, 5.656, 6.639], [2.458, 1.23, 7.835], [0.564, 2.814, 13.345], [4.345, 6.263, 9.932], [4.621, 7.228, 5.544], [9.728, 2.774, 12.374], [8.967, 0.831, 7.223], [3.957, 7.669, 12.115], [5.872, 8.205, 10.573], [2.23, 1.779, 10.982], [7.81, 8.662, 6.84], [7.625, 8.585, 8.473], [8.129, 6.841, 10.471], [2.343, 7.564, 12.329], [6.191, 8.797, 9.168], [8.011, 5.58, 8.267], [2.859, 3.557, 5.806], [8.404, 7.239, 6.312], [6.136, 4.266, 12.434], [5.014, 1.647, 7.281], [5.862, 5.84, 12.088], [2.321, 3.018, 9.919], [6.356, 9.006, 6.208], [0.539, 3.223, 8.003], [4.599, 8.04, 8.007], [5.107, 1.963, 11.228], [9.469, 4.548, 10.379], [6.559, 4.05, 13.992], [5.016, 5.669, 5.958], [3.93, 6.607, 8.433], [5.895, 1.092, 12.374], [1.207, 7.39, 9.323], [2.115, 6.41, 13.4], [9.648, 1.973, 6.274], [4.716, 5.544, 7.536], [9.59, 9.825, 10.889], [10.43, 6.488, 8.991], [6.643, 5.344, 5.874], [5.637, 10.237, 8.797], [2.336, 6.854, 8.191], [2.965, 3.714, 7.417], [6.07, 1.26, 8.428], [4.858, 3.439, 11.842], [5.047, 6.924, 11.242], [10.417, 3.417, 6.484], [4.815, 8.59, 6.478], [10.038, 7.935, 15.377], [9.85, 0.458, 8.517], [0.764, 4.289, 13.845], [1.753, -0.061, 16.314], [1.803, 2.276, 12.43], [1.693, 7.231, 10.864], [3.967, 4.629, 5.211], [7.546, 1.38, 7.781], [0.984, 8.976, 9.083], [5.191, 0.982, 13.94], [3.644, 0.997, 6.693], [3.87, 9.921, 6.263], [9.304, 4.615, 6.254], [3.725, 1.172, 10.993], [1.226, 3.705, 5.502], [8.996, 5.902, 9.57], [8.892, 4.077, 11.817], [8.76, 9.914, 6.435], [3.258, 1.998, 5.446], [0.115, 10.21, 9.734], [6.494, 0.758, 14.9], [5.92, 2.045, 9.816], [7.349, 3.623, 11.556], [10.382, 7.348, 17.953], [2.073, 2.758, 8.369], [1.797, -0.045, 19.166], [3.246, 8.871, 21.836], [6.263, 2.755, 15.812], [8.477, 7.212, 19.865], [1.494, 7.757, 22.122], [8.106, 3.858, 16.133], [1.469, 2.312, 20.065], [2.849, 2.28, 17.694], [3.018, 8.112, 17.943], [7.042, 1.96, 17.612], [4.945, 2.435, 20.037], [6.747, 7.437, 17.758], [3.312, 1.287, 19.468], [3.273, 4.326, 17.486], [1.174, 7.959, 15.656], [10.244, -0.156, 23.224], [8.493, 3.941, 23.65], [4.992, 3.941, 23.658], [4.664, 5.864, 18.27], [8.496, 1.136, 23.599], [1.496, 9.195, 23.648], [7.192, 4.568, 18.97], [7.45, 9.896, 19.185], [3.298, 5.807, 16.022], [10.243, 8.871, 21.835], [8.493, 9.193, 23.65], [4.994, 6.384, 23.601], [3.245, 5.091, 23.226], [10.241, 1.094, 21.64], [3.246, -0.16, 23.227], [1.491, 6.385, 23.593], [10.018, 9.783, 18.791], [1.49, 1.137, 23.597], [8.045, 5.348, 14.827], [10.457, 1.084, 19.56], [9.851, 6.291, 15.361], [6.744, -0.158, 23.227], [3.246, 3.621, 21.836], [8.492, 2.506, 22.124], [5.057, 3.791, 16.816], [6.74, 3.622, 21.837], [3.246, 1.094, 21.644], [4.994, 9.192, 23.654], [2.775, 9.314, 14.887], [6.739, 6.345, 21.645], [10.156, 1.936, 17.661], [6.742, 8.873, 21.834], [1.4, 7.658, 20.011], [10.244, 6.344, 21.64], [8.493, 7.757, 22.124], [6.742, 5.09, 23.228], [1.459, 5.663, 15.089], [2.152, 5.301, 18.97], [6.608, 6.303, 19.479], [8.584, 2.117, 19.876], [3.289, 6.927, 19.48], [1.497, 3.943, 23.65], [3.245, 6.344, 21.643], [4.997, 1.135, 23.603], [4.793, 0.166, 18.844], [8.495, 6.382, 23.594], [1.247, 8.961, 17.927], [6.463, 1.053, 19.379], [10.245, 3.619, 21.835], [4.994, 7.754, 22.125], [1.496, 2.506, 22.123], [10.245, 5.091, 23.223], [1.917, 8.949, 13.039], [8.48, 8.554, 18.276], [4.312, 8.379, 15.52], [4.993, 2.504, 22.127], [6.742, 1.096, 21.643], [4.666, 2.354, 14.561], [9.637, 8.512, 13.924], [8.511, 3.334, 18.166], [8.003, 9.887, 14.48], [8.788, 7.702, 12.208], [1.243, 1.948, 16.457], [1.22, 0.716, 10.365], [5.09, 6.913, 16.527], [7.933, 0.311, 11.807], [5.072, 7.555, 20.105], [0.111, 6.097, 19.483], [9.125, 8.841, 16.342], [6.56, 6.481, 15.254], [0.066, -0.062, 13.03], [8.794, 5.201, 12.965], [0.449, 1.753, 14.582], [1.602, 3.954, 16.273], [10.025, 4.472, 18.666]]}, "run_times": ["melt and quench of 2 cells with the learned potential PET-MAD, 64 runs (162 atoms): 2,588 to 4,811 s each on 4 vCPUs (AMD EPYC, Intel Xeon).", "r²SCAN relaxation, 127 runs (162 atoms): 123 to 1,212 s each on 16 vCPUs (AMD EPYC, Intel Xeon).", "HSE06 single point, 3 runs (162 atoms): 427 to 565 s each on 16 vCPUs (AMD EPYC)."]}